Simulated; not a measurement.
{"series": "added H, on bare Si(111), with adatoms and rest atoms (2×2)", "what_changes": "the coverage", "about": "These values are gathered from the members' own records, and the series may have further members that aren't given here. A pair of members is compared in the methods that have both. The methods disagree on it if two put it in opposite orders, each by more than any stated margin, and it's otherwise too close to tell if one is within that margin. Signs are counted likewise. A percentage is null where the mean size is within the margin. Agreement between methods doesn't show that they're right.", "quantities": [{"quantity": "the mean energy of 1/2 H₂(g) → H(surface), in eV", "methods_and_checks": ["r²SCAN+rVV10, on the lowest structures that a search on learned potentials and DFT's relaxations found. A mean or a change counts from the starting surface. RPBE, rev-vdW-DF2 and HSE06 are single points on the r²SCAN+rVV10 structures and lattice, and of those only rev-vdW-DF2 has dispersion. The cell keeps the untreated lattice, so a modified layer can be strained. Energies have no zero-point, thermal or spin–orbit terms, and none is a barrier. Against measurements, r²SCAN+rVV10 overbound atoms on metals by a mean 12% of their bonds (28% for halogens), where RPBE erred by 5%, and its shifts of levels were off by 38%. Both missed our marks. No binding energy was checked on a semiconductor."], "members": [{"member": "1.3 per nm², or 1/6 for each (1×1) cell of the unreconstructed face", "note": "Back bonds broken in the cell: 6. Added atoms that lie beneath a neighbour: 0. Atoms other than H, N, O, S and halogens that lie over 1.2 Å from the starting places that they best match: 2 Si (up to 3.8 Å). New bonds among the surface's own atoms: 6 Si–Si.", "r²SCAN+rVV10": -1.1, "RPBE": -0.89, "rev-vdW-DF2": -0.92, "HSE06": -1.16}, {"member": "2.6 per nm², or 1/3 for each (1×1) cell of the unreconstructed face", "note": "Back bonds broken in the cell: 6. Added atoms that lie beneath a neighbour: 0. Atoms other than H, N, O, S and halogens that lie over 1.2 Å from the starting places that they best match: 2 Si (up to 3.8 Å). New bonds among the surface's own atoms: 5 Si–Si.", "r²SCAN+rVV10": -1.05, "RPBE": -0.86, "rev-vdW-DF2": -0.88, "HSE06": -1.12}, {"member": "3.9 per nm², or 1/2 for each (1×1) cell of the unreconstructed face", "note": "Back bonds broken in the cell: 6. Added atoms that lie beneath a neighbour: 0. Atoms other than H, N, O, S and halogens that lie over 1.2 Å from the starting places that they best match: 2 Si (up to 3.8 Å). New bonds among the surface's own atoms: 4 Si–Si.", "r²SCAN+rVV10": -0.97, "RPBE": -0.81, "rev-vdW-DF2": -0.84, "HSE06": -1.06}, {"member": "5.2 per nm², or 2/3 for each (1×1) cell of the unreconstructed face", "note": "Back bonds broken in the cell: 7. Added atoms that lie beneath a neighbour: 0. Atoms other than H, N, O, S and halogens that lie over 1.2 Å from the starting places that they best match: 2 Si (up to 6.1 Å). New bonds among the surface's own atoms: 4 Si–Si.", "r²SCAN+rVV10": -0.95, "RPBE": -0.77, "rev-vdW-DF2": -0.83, "HSE06": -0.99}, {"member": "7.8 per nm², or 1 for each (1×1) cell of the unreconstructed face", "note": "Back bonds broken in the cell: 10. Added atoms that lie beneath a neighbour: 0. Atoms other than H, N, O, S and halogens that lie over 1.2 Å from the starting places that they best match: 3 Si (up to 5.4 Å). New bonds among the surface's own atoms: 4 Si–Si.", "r²SCAN+rVV10": -0.94, "RPBE": -0.76, "rev-vdW-DF2": -0.83, "HSE06": -0.98}, {"member": "10.4 per nm², or 4/3 for each (1×1) cell of the unreconstructed face", "note": "Back bonds broken in the cell: 10. Added atoms that lie beneath a neighbour: 0. Atoms other than H, N, O, S and halogens that lie over 1.2 Å from the starting places that they best match: 3 Si (up to 4.7 Å). New bonds among the surface's own atoms: 2 Si–Si.", "r²SCAN+rVV10": -0.79, "RPBE": -0.63, "rev-vdW-DF2": -0.7, "HSE06": -0.82}, {"member": "11.7 per nm², or 3/2 for each (1×1) cell of the unreconstructed face", "note": "Back bonds broken in the cell: 9. Added atoms that lie beneath a neighbour: 0. Atoms other than H, N, O, S and halogens that lie over 1.2 Å from the starting places that they best match: 3 Si (up to 2.5 Å).", "r²SCAN+rVV10": -0.72, "RPBE": -0.57, "rev-vdW-DF2": -0.64, "HSE06": -0.74}, {"member": "15.6 per nm², or 2 for each (1×1) cell of the unreconstructed face", "note": "Back bonds broken in the cell: 12. Added atoms that lie beneath a neighbour: 0. Atoms other than H, N, O, S and halogens that lie over 1.2 Å from the starting places that they best match: 4 Si (up to 3.8 Å; 1 lifted by over 1.5 Å, and at most 3.1).", "r²SCAN+rVV10": -0.51, "RPBE": -0.37, "rev-vdW-DF2": -0.44, "HSE06": -0.52}], "agreement": {"margin": 0.03, "all methods": {"on_each_member's_sign": {"agree": 8, "disagree": 0}, "on_each_pair's_order": {"agree": 24, "disagree": 0, "too_close_to_tell": 4}}, "RPBE against r²SCAN+rVV10": {"on_each_member's_sign": {"agree": 8, "disagree": 0}, "on_each_pair's_order": {"agree": 24, "disagree": 0, "too_close_to_tell": 4}, "mean_difference": 0.171, "mean_absolute_difference_as_percent_of_the_mean_size": 19.5, "mean_absolute_difference_in_changes_between_members_as_percent_of_their_mean_size": 12.2}, "rev-vdW-DF2 against r²SCAN+rVV10": {"on_each_member's_sign": {"agree": 8, "disagree": 0}, "on_each_pair's_order": {"agree": 25, "disagree": 0, "too_close_to_tell": 3}, "mean_difference": 0.119, "mean_absolute_difference_as_percent_of_the_mean_size": 13.5, "mean_absolute_difference_in_changes_between_members_as_percent_of_their_mean_size": 21.3}, "HSE06 against r²SCAN+rVV10": {"on_each_member's_sign": {"agree": 8, "disagree": 0}, "on_each_pair's_order": {"agree": 25, "disagree": 0, "too_close_to_tell": 3}, "mean_difference": -0.045, "mean_absolute_difference_as_percent_of_the_mean_size": 5.1, "mean_absolute_difference_in_changes_between_members_as_percent_of_their_mean_size": 14.2}}}, {"quantity": "the rise of the vacuum level over the slab's inside, in eV", "methods_and_checks": ["r²SCAN+rVV10, on the lowest structures that a search on learned potentials and DFT's relaxations found. A mean or a change counts from the starting surface. RPBE, rev-vdW-DF2 and HSE06 are single points on the r²SCAN+rVV10 structures and lattice, and of those only rev-vdW-DF2 has dispersion. The cell keeps the untreated lattice, so a modified layer can be strained. Energies have no zero-point, thermal or spin–orbit terms, and none is a barrier. Against measurements, r²SCAN+rVV10 overbound atoms on metals by a mean 12% of their bonds (28% for halogens), where RPBE erred by 5%, and its shifts of levels were off by 38%. Both missed our marks. No binding energy was checked on a semiconductor. A rebuilt layer's shift of levels depends on the structure that its search ended in, which all the methods share. In 76 such layers a second search moved it by a mean 22% (0.24 eV) in r²SCAN+rVV10, and by up to 2 eV, with a change of sign. It moved 78 plain overlayers' shifts by a mean 4%, and seven of those by 0.05 to 0.5 eV."], "members": [{"member": "1.3 per nm², or 1/6 for each (1×1) cell of the unreconstructed face", "r²SCAN+rVV10": -0.07, "RPBE": -0.05, "rev-vdW-DF2": -0.05, "HSE06": -0.05}, {"member": "2.6 per nm², or 1/3 for each (1×1) cell of the unreconstructed face", "r²SCAN+rVV10": -0.23, "RPBE": -0.18, "rev-vdW-DF2": -0.18, "HSE06": -0.19}, {"member": "3.9 per nm², or 1/2 for each (1×1) cell of the unreconstructed face", "r²SCAN+rVV10": -0.43, "RPBE": -0.36, "rev-vdW-DF2": -0.36, "HSE06": -0.38}, {"member": "5.2 per nm², or 2/3 for each (1×1) cell of the unreconstructed face", "r²SCAN+rVV10": -0.12, "RPBE": -0.08, "rev-vdW-DF2": -0.09, "HSE06": -0.07}, {"member": "7.8 per nm², or 1 for each (1×1) cell of the unreconstructed face", "r²SCAN+rVV10": -0.3, "RPBE": -0.22, "rev-vdW-DF2": -0.22, "HSE06": -0.22}, {"member": "10.4 per nm², or 4/3 for each (1×1) cell of the unreconstructed face", "r²SCAN+rVV10": -0.26, "RPBE": -0.19, "rev-vdW-DF2": -0.19, "HSE06": -0.18}, {"member": "11.7 per nm², or 3/2 for each (1×1) cell of the unreconstructed face", "r²SCAN+rVV10": -0.25, "RPBE": -0.17, "rev-vdW-DF2": -0.18, "HSE06": -0.16}, {"member": "15.6 per nm², or 2 for each (1×1) cell of the unreconstructed face", "r²SCAN+rVV10": -0.2, "RPBE": -0.13, "rev-vdW-DF2": -0.14, "HSE06": -0.11}], "agreement": {"margin": 0.03, "all methods": {"on_each_member's_sign": {"agree": 8, "disagree": 0}, "on_each_pair's_order": {"agree": 21, "disagree": 0, "too_close_to_tell": 7}}, "RPBE against r²SCAN+rVV10": {"on_each_member's_sign": {"agree": 8, "disagree": 0}, "on_each_pair's_order": {"agree": 22, "disagree": 0, "too_close_to_tell": 6}, "mean_difference": 0.06, "mean_absolute_difference_as_percent_of_the_mean_size": 25.8, "mean_absolute_difference_in_changes_between_members_as_percent_of_their_mean_size": 18.8}, "rev-vdW-DF2 against r²SCAN+rVV10": {"on_each_member's_sign": {"agree": 8, "disagree": 0}, "on_each_pair's_order": {"agree": 23, "disagree": 0, "too_close_to_tell": 5}, "mean_difference": 0.0563, "mean_absolute_difference_as_percent_of_the_mean_size": 24.2, "mean_absolute_difference_in_changes_between_members_as_percent_of_their_mean_size": 19.1}, "HSE06 against r²SCAN+rVV10": {"on_each_member's_sign": {"agree": 8, "disagree": 0}, "on_each_pair's_order": {"agree": 22, "disagree": 0, "too_close_to_tell": 6}, "mean_difference": 0.0625, "mean_absolute_difference_as_percent_of_the_mean_size": 26.9, "mean_absolute_difference_in_changes_between_members_as_percent_of_their_mean_size": 23.8}}}, {"quantity": "the energy to take off SiH(g), in eV", "methods_and_checks": ["r²SCAN+rVV10. Each value is one local removal from the lowest structure that a search found, with ligands from within 5 Å. What stays behind was only relaxed, so a value is an upper bound, and can jump by several eV between members with the atom that was within reach and how well its hole heals. All the methods share those structures, so their agreement doesn't make such a jump a trend in etching. None has been checked against a measurement. RPBE, rev-vdW-DF2 and HSE06 are single points on the r²SCAN+rVV10 structures and lattice, and of those only rev-vdW-DF2 has dispersion. The cell keeps the untreated lattice, so a modified layer can be strained. Energies have no zero-point, thermal or spin–orbit terms, and none is a barrier."], "members": [{"member": "1.3 per nm², or 1/6 for each (1×1) cell of the unreconstructed face", "note": "Bonds cut: 4 Si–Si and 1 Si–H. It had none of its 1 ligand, and took 1 from other atoms.", "r²SCAN+rVV10": 5.44, "RPBE": 5.18, "rev-vdW-DF2": 5.6, "HSE06": 5.29}, {"member": "2.6 per nm², or 1/3 for each (1×1) cell of the unreconstructed face", "note": "Bonds cut: 3 Si–Si. It had 1 of its 1 ligand already.", "r²SCAN+rVV10": 5.12, "RPBE": 4.75, "rev-vdW-DF2": 5.05, "HSE06": 5.06}, {"member": "3.9 per nm², or 1/2 for each (1×1) cell of the unreconstructed face", "note": "Bonds cut: 3 Si–Si. It had 1 of its 1 ligand already.", "r²SCAN+rVV10": 5.14, "RPBE": 4.79, "rev-vdW-DF2": 5.1, "HSE06": 5.07}, {"member": "5.2 per nm², or 2/3 for each (1×1) cell of the unreconstructed face", "note": "Bonds cut: 3 Si–Si and 1 Si–H. It had none of its 1 ligand, and took 1 from other atoms.", "r²SCAN+rVV10": 4.58, "RPBE": 3.97, "rev-vdW-DF2": 4.32, "HSE06": 4.47}, {"member": "7.8 per nm², or 1 for each (1×1) cell of the unreconstructed face", "note": "Bonds cut: 3 Si–Si. It had 1 of its 1 ligand already.", "r²SCAN+rVV10": 5.11, "RPBE": 4.45, "rev-vdW-DF2": 4.83, "HSE06": 4.93}], "agreement": {"margin": 0.03, "all methods": {"on_each_member's_sign": {"agree": 5, "disagree": 0}, "on_each_pair's_order": {"agree": 7, "disagree": 0, "too_close_to_tell": 3}}, "RPBE against r²SCAN+rVV10": {"on_each_member's_sign": {"agree": 5, "disagree": 0}, "on_each_pair's_order": {"agree": 7, "disagree": 0, "too_close_to_tell": 3}, "mean_difference": -0.45, "mean_absolute_difference_as_percent_of_the_mean_size": 8.9, "mean_absolute_difference_in_changes_between_members_as_percent_of_their_mean_size": 60.6}, "rev-vdW-DF2 against r²SCAN+rVV10": {"on_each_member's_sign": {"agree": 5, "disagree": 0}, "on_each_pair's_order": {"agree": 7, "disagree": 0, "too_close_to_tell": 3}, "mean_difference": -0.098, "mean_absolute_difference_as_percent_of_the_mean_size": 3.2, "mean_absolute_difference_in_changes_between_members_as_percent_of_their_mean_size": 62.9}, "HSE06 against r²SCAN+rVV10": {"on_each_member's_sign": {"agree": 5, "disagree": 0}, "on_each_pair's_order": {"agree": 7, "disagree": 0, "too_close_to_tell": 3}, "mean_difference": -0.114, "mean_absolute_difference_as_percent_of_the_mean_size": 2.2, "mean_absolute_difference_in_changes_between_members_as_percent_of_their_mean_size": 18.3}}}, {"quantity": "the energy to take off SiH₂(g), in eV", "methods_and_checks": ["r²SCAN+rVV10. Each value is one local removal from the lowest structure that a search found, with ligands from within 5 Å. What stays behind was only relaxed, so a value is an upper bound, and can jump by several eV between members with the atom that was within reach and how well its hole heals. All the methods share those structures, so their agreement doesn't make such a jump a trend in etching. None has been checked against a measurement. RPBE, rev-vdW-DF2 and HSE06 are single points on the r²SCAN+rVV10 structures and lattice, and of those only rev-vdW-DF2 has dispersion. The cell keeps the untreated lattice, so a modified layer can be strained. Energies have no zero-point, thermal or spin–orbit terms, and none is a barrier."], "members": [{"member": "1.3 per nm², or 1/6 for each (1×1) cell of the unreconstructed face", "note": "Bonds cut: 4 Si–Si and 2 Si–H. It had none of its 2 ligands, and took 2 from other atoms.", "r²SCAN+rVV10": 5.6, "RPBE": 5.28, "rev-vdW-DF2": 5.71, "HSE06": 5.47}, {"member": "2.6 per nm², or 1/3 for each (1×1) cell of the unreconstructed face", "note": "Bonds cut: 3 Si–Si and 1 Si–H. It had 1 of its 2 ligands, and took 1 from other atoms.", "r²SCAN+rVV10": 5.35, "RPBE": 4.81, "rev-vdW-DF2": 5.08, "HSE06": 5.34}, {"member": "3.9 per nm², or 1/2 for each (1×1) cell of the unreconstructed face", "note": "Bonds cut: 3 Si–Si and 1 Si–H. It had 1 of its 2 ligands, and took 1 from other atoms.", "r²SCAN+rVV10": 5.3, "RPBE": 4.89, "rev-vdW-DF2": 5.23, "HSE06": 5.25}, {"member": "5.2 per nm², or 2/3 for each (1×1) cell of the unreconstructed face", "note": "Bonds cut: 3 Si–Si and 1 Si–H. It had 1 of its 2 ligands, and took 1 from other atoms.", "r²SCAN+rVV10": 5.24, "RPBE": 4.57, "rev-vdW-DF2": 4.92, "HSE06": 5.12}, {"member": "7.8 per nm², or 1 for each (1×1) cell of the unreconstructed face", "note": "Bonds cut: 3 Si–Si and 1 Si–H. It had 1 of its 2 ligands, and took 1 from other atoms.", "r²SCAN+rVV10": 4.96, "RPBE": 4.04, "rev-vdW-DF2": 4.37, "HSE06": 4.66}, {"member": "10.4 per nm², or 4/3 for each (1×1) cell of the unreconstructed face", "note": "Bonds cut: 1 Si–Si and 1 Si–H. It had 2 of its 2 ligands already.", "r²SCAN+rVV10": 3.04, "RPBE": 2.43, "rev-vdW-DF2": 2.79, "HSE06": 2.74}, {"member": "11.7 per nm², or 3/2 for each (1×1) cell of the unreconstructed face", "note": "Bonds cut: 1 Si–Si and 1 Si–H. It had 2 of its 2 ligands already.", "r²SCAN+rVV10": 3.02, "RPBE": 2.43, "rev-vdW-DF2": 2.78, "HSE06": 2.73}, {"member": "15.6 per nm², or 2 for each (1×1) cell of the unreconstructed face", "note": "Bonds cut: 1 Si–Si and 1 Si–H. It had 2 of its 2 ligands already.", "r²SCAN+rVV10": 2.91, "RPBE": 2.25, "rev-vdW-DF2": 2.66, "HSE06": 2.58}], "agreement": {"margin": 0.03, "all methods": {"on_each_member's_sign": {"agree": 8, "disagree": 0}, "on_each_pair's_order": {"agree": 26, "disagree": 1, "too_close_to_tell": 1}}, "RPBE against r²SCAN+rVV10": {"on_each_member's_sign": {"agree": 8, "disagree": 0}, "on_each_pair's_order": {"agree": 26, "disagree": 1, "too_close_to_tell": 1}, "mean_difference": -0.59, "mean_absolute_difference_as_percent_of_the_mean_size": 13.3, "mean_absolute_difference_in_changes_between_members_as_percent_of_their_mean_size": 15.7}, "rev-vdW-DF2 against r²SCAN+rVV10": {"on_each_member's_sign": {"agree": 8, "disagree": 0}, "on_each_pair's_order": {"agree": 26, "disagree": 1, "too_close_to_tell": 1}, "mean_difference": -0.235, "mean_absolute_difference_as_percent_of_the_mean_size": 5.9, "mean_absolute_difference_in_changes_between_members_as_percent_of_their_mean_size": 16.6}, "HSE06 against r²SCAN+rVV10": {"on_each_member's_sign": {"agree": 8, "disagree": 0}, "on_each_pair's_order": {"agree": 27, "disagree": 0, "too_close_to_tell": 1}, "mean_difference": -0.191, "mean_absolute_difference_as_percent_of_the_mean_size": 4.3, "mean_absolute_difference_in_changes_between_members_as_percent_of_their_mean_size": 11.2}}}, {"quantity": "the energy to take off SiH₄(g), in eV", "methods_and_checks": ["r²SCAN+rVV10. Each value is one local removal from the lowest structure that a search found, with ligands from within 5 Å. What stays behind was only relaxed, so a value is an upper bound, and can jump by several eV between members with the atom that was within reach and how well its hole heals. All the methods share those structures, so their agreement doesn't make such a jump a trend in etching. None has been checked against a measurement. RPBE, rev-vdW-DF2 and HSE06 are single points on the r²SCAN+rVV10 structures and lattice, and of those only rev-vdW-DF2 has dispersion. The cell keeps the untreated lattice, so a modified layer can be strained. Energies have no zero-point, thermal or spin–orbit terms, and none is a barrier."], "members": [{"member": "5.2 per nm², or 2/3 for each (1×1) cell of the unreconstructed face", "note": "Bonds cut: 4 Si–Si and 4 Si–H. It had none of its 4 ligands, and took 4 from other atoms. With the rest in its lowest known form it would be 4.20 eV in r²SCAN+rVV10.", "r²SCAN+rVV10": 5.21, "RPBE": 4.59, "rev-vdW-DF2": 5.17, "HSE06": 5.28}, {"member": "7.8 per nm², or 1 for each (1×1) cell of the unreconstructed face", "note": "Bonds cut: 3 Si–Si and 3 Si–H. It had 1 of its 4 ligands, and took 3 from other atoms.", "r²SCAN+rVV10": 3.83, "RPBE": 2.92, "rev-vdW-DF2": 3.35, "HSE06": 3.76}, {"member": "10.4 per nm², or 4/3 for each (1×1) cell of the unreconstructed face", "note": "Bonds cut: 1 Si–Si and 1 Si–H. It had 3 of its 4 ligands, and took 1 from other atoms.", "r²SCAN+rVV10": 2.53, "RPBE": 2.08, "rev-vdW-DF2": 2.56, "HSE06": 2.42}, {"member": "11.7 per nm², or 3/2 for each (1×1) cell of the unreconstructed face", "note": "Bonds cut: 1 Si–Si and 1 Si–H. It had 3 of its 4 ligands, and took 1 from other atoms. With the rest in its lowest known form it would be 0.48 eV in r²SCAN+rVV10.", "r²SCAN+rVV10": 2.51, "RPBE": 2.07, "rev-vdW-DF2": 2.54, "HSE06": 2.42}, {"member": "15.6 per nm², or 2 for each (1×1) cell of the unreconstructed face", "note": "Bonds cut: 1 Si–H and 1 Si–Si. It had 3 of its 4 ligands, and took 1 from other atoms.", "r²SCAN+rVV10": 0.8, "RPBE": 0.22, "rev-vdW-DF2": 0.77, "HSE06": 0.5}], "agreement": {"margin": 0.03, "all methods": {"on_each_member's_sign": {"agree": 5, "disagree": 0}, "on_each_pair's_order": {"agree": 9, "disagree": 0, "too_close_to_tell": 1}}, "RPBE against r²SCAN+rVV10": {"on_each_member's_sign": {"agree": 5, "disagree": 0}, "on_each_pair's_order": {"agree": 9, "disagree": 0, "too_close_to_tell": 1}, "mean_difference": -0.6, "mean_absolute_difference_as_percent_of_the_mean_size": 20.2, "mean_absolute_difference_in_changes_between_members_as_percent_of_their_mean_size": 10.9}, "rev-vdW-DF2 against r²SCAN+rVV10": {"on_each_member's_sign": {"agree": 5, "disagree": 0}, "on_each_pair's_order": {"agree": 9, "disagree": 0, "too_close_to_tell": 1}, "mean_difference": -0.098, "mean_absolute_difference_as_percent_of_the_mean_size": 4.1, "mean_absolute_difference_in_changes_between_members_as_percent_of_their_mean_size": 10.7}, "HSE06 against r²SCAN+rVV10": {"on_each_member's_sign": {"agree": 5, "disagree": 0}, "on_each_pair's_order": {"agree": 9, "disagree": 0, "too_close_to_tell": 1}, "mean_difference": -0.1, "mean_absolute_difference_as_percent_of_the_mean_size": 4.3, "mean_absolute_difference_in_changes_between_members_as_percent_of_their_mean_size": 7.7}}}, {"quantity": "the energy to take off SiH₃(g), in eV", "methods_and_checks": ["r²SCAN+rVV10. Each value is one local removal from the lowest structure that a search found, with ligands from within 5 Å. What stays behind was only relaxed, so a value is an upper bound, and can jump by several eV between members with the atom that was within reach and how well its hole heals. All the methods share those structures, so their agreement doesn't make such a jump a trend in etching. None has been checked against a measurement. RPBE, rev-vdW-DF2 and HSE06 are single points on the r²SCAN+rVV10 structures and lattice, and of those only rev-vdW-DF2 has dispersion. The cell keeps the untreated lattice, so a modified layer can be strained. Energies have no zero-point, thermal or spin–orbit terms, and none is a barrier."], "members": [{"member": "10.4 per nm², or 4/3 for each (1×1) cell of the unreconstructed face", "note": "Bonds cut: 1 Si–Si. It had 3 of its 3 ligands already.", "r²SCAN+rVV10": 3.03, "RPBE": 2.61, "rev-vdW-DF2": 3.08, "HSE06": 2.92}, {"member": "11.7 per nm², or 3/2 for each (1×1) cell of the unreconstructed face", "note": "Bonds cut: 1 Si–Si. It had 3 of its 3 ligands already.", "r²SCAN+rVV10": 3.01, "RPBE": 2.61, "rev-vdW-DF2": 3.07, "HSE06": 2.92}, {"member": "15.6 per nm², or 2 for each (1×1) cell of the unreconstructed face", "note": "Bonds cut: 1 Si–Si. It had 3 of its 3 ligands already.", "r²SCAN+rVV10": 2.8, "RPBE": 2.27, "rev-vdW-DF2": 2.83, "HSE06": 2.67}], "agreement": {"margin": 0.03, "all methods": {"on_each_member's_sign": {"agree": 3, "disagree": 0}, "on_each_pair's_order": {"agree": 2, "disagree": 0, "too_close_to_tell": 1}}, "RPBE against r²SCAN+rVV10": {"on_each_member's_sign": {"agree": 3, "disagree": 0}, "on_each_pair's_order": {"agree": 2, "disagree": 0, "too_close_to_tell": 1}, "mean_difference": -0.45, "mean_absolute_difference_as_percent_of_the_mean_size": 15.3, "mean_absolute_difference_in_changes_between_members_as_percent_of_their_mean_size": 56.5}, "rev-vdW-DF2 against r²SCAN+rVV10": {"on_each_member's_sign": {"agree": 3, "disagree": 0}, "on_each_pair's_order": {"agree": 2, "disagree": 0, "too_close_to_tell": 1}, "mean_difference": 0.0467, "mean_absolute_difference_as_percent_of_the_mean_size": 1.6, "mean_absolute_difference_in_changes_between_members_as_percent_of_their_mean_size": 13.0}, "HSE06 against r²SCAN+rVV10": {"on_each_member's_sign": {"agree": 3, "disagree": 0}, "on_each_pair's_order": {"agree": 2, "disagree": 0, "too_close_to_tell": 1}, "mean_difference": -0.11, "mean_absolute_difference_as_percent_of_the_mean_size": 3.7, "mean_absolute_difference_in_changes_between_members_as_percent_of_their_mean_size": 17.4}}}]}